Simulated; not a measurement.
{"formula": "ZrZn2", "space_group": "Fd-3m", "property": "sound speeds, the Debye temperature, and rough estimates of the thermal conductivity", "method": {"name": "Christoffel's equation for sound, starting from the crystal as relaxed in PBE", "program": "dft", "run_in": "PBE", "by_quantity": ["Debye temperature, longitudinal speed of sound, transverse speed of sound: PBE, from the elastic constants"], "in_general": "The elastic constants, from strained cells in the ground state's own method, give the speeds and the Debye temperature. Cahill's model gives the conductivity of a glass, and Slack's formula a rough one for the crystal, with no scattering calculated and the anharmonicity guessed from Poisson's ratio. In our test on 51 measured crystals, with r²SCAN's elastic constants, Slack's was typically off by a factor of 2.6, either way. The ground state's own program gives the stresses. Our own scripts fit the elastic constants to them, and apply the published formulas."}, "structure": {"origin_choice": 2, "cell": {"a": 7.398}, "sites": [["Zr", "8a", 0.125, 0.125, 0.125], ["Zn", "16d", 0.5, 0.5, 0.5]], "relaxed_in": "PBE", "starting_structure": "a measured one from the Crystallography Open Database"}, "values": {"longitudinal_sound_speed_of_a_polycrystal_in_km/s": 5.07, "shear_sound_speed_of_a_polycrystal_in_km/s": 2.91, "Debye_mean_of_the_sound_speeds_in_km/s": 3.23, "highest_sound_speed_in_any_direction_in_km/s": 5.1, "lowest_sound_speed_in_any_direction_in_km/s": 2.85, "acoustic_impedance_of_a_polycrystal_in_MRayl": 36.9, "Debye_temperature_from_the_elastic_constants_in_K": 375, "least_lattice_thermal_conductivity_at_300_K_by_Cahill's_model_in_W/(m_K)": 0.83, "lattice_thermal_conductivity_at_300_K_by_Slack's_formula_in_W/(m_K)": null}, "notes_on_the_results": {"notes": ["Sound, from the elastic constants by the DFT code's PBE: in a polycrystal 5.07 km/s lengthwise and 2.91 in shear, from a bulk modulus of 105 GPa, a shear modulus of 61.6 GPa and a density of 7.28 g/cm³. Its acoustic impedance is 36.9 MRayl.", "The three waves' speeds in km/s are 5.03, 2.95 and 2.95 along a. Over all directions they range from 2.85 to 5.10.", "Debye temperature: 375 K, from a mean speed of 3.23 km/s, which is over the single crystal's directions and weights the slowest waves most.", "Cahill's model gives 0.83 W/(m K) at 300 K for the conductivity that its lattice would have as a glass, which is roughly the least that it could have.", "In PBE it is a metal, whose electrons carry and scatter heat, so Slack's estimate is left out."]}, "run_times": {"this_calculation": ["PBE relaxation in a fixed cell for the elastic constants, 3 runs (6 atoms, 13×13×13 k-mesh, spin-polarised): from 10 s (1 step) to 80 s (3 steps) on 16 vCPUs (Intel Xeon), summing to 2.3 min."]}}